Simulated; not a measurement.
{"formula": "Ca2BiGaO6", "space_group": "P2_1/c", "property": "Seebeck coefficient against doping and temperature", "of": {"carriers": "holes"}, "method": {"name": "Boltzmann equation at a constant relaxation time, on r²SCAN's bands with spin–orbit coupling", "program": "The DFT code and BoltzTraP2 26.3.1", "known_error": "In our only tests with gaps over 1 eV in r²SCAN, on three oxides and TiCoSb, whose gaps reach 2.2 eV, it fell short of all 14 measured coefficients, typically by a third."}, "notes": ["BoltzTraP2 interpolated the bands from 198 k-points that symmetry leaves distinct, and misses further points near the edges by about 2 meV.", "Each mass is that of one parabolic band with as many holes and the same conductivity or Seebeck coefficient.", "The values without an axis are for grains of all orientations side by side. In so low a symmetry the axes are the conductivity's principal ones, which are found anew at each doping and temperature.", "While one sign of carrier conducts, the coefficient depends on how the relaxation time changes with energy, and not on its length. The second set of values has scattering in proportion to the density of states, which in doped crystals missed measurements by more, nearly always falling short, and sometimes had the wrong sign.", "Doping only moves the Fermi level in the static crystal's bands, which is crude at 10²¹ per cm³. Phonon drag and polarons are left out, and whether the crystal can be so doped or so heated isn't calculated.", "The remaining notes are on the crystal's structure and ground state.", "The gap in r²SCAN is typically 20 to 30% too narrow, by our tests."], "caution": "Some of these results are doubtful; see the notes after them.", "values": {"net_doping_per_cm3": [1e+18, 1e+19, 1e+20, 1e+21], "seebeck_coefficient_microvolt_per_K": {"300 K": [723, 525, 328, 143], "600 K": [822, 624, 426, 234], "900 K": [883, 685, 487, 292]}, "seebeck_coefficient_with_scattering_by_density_of_states_microvolt_per_K": {"300 K": [662, 464, 268, 85], "600 K": [754, 556, 358, 163], "900 K": [811, 616, 418, 221]}, "seebeck_coefficient_by_axis_microvolt_per_K": {"best conducting": {"300 K": [720, 522, 325, 140], "600 K": [806, 608, 410, 217], "900 K": [882, 684, 486, 298]}, "second": {"300 K": [714, 516, 319, 133], "600 K": [808, 609, 412, 219], "900 K": [892, 693, 494, 290]}, "third": {"300 K": [742, 543, 346, 161], "600 K": [859, 661, 464, 271], "900 K": [875, 677, 479, 285]}}, "conductivity_over_relaxation_time_1e18_per_ohm_m_s": {"300 K": [0.007, 0.07, 0.69, 6.2], "600 K": [0.004, 0.039, 0.39, 3.6], "900 K": [0.0026, 0.025, 0.25, 2.4]}, "conductivity_over_relaxation_time_by_axis_1e18_per_ohm_m_s": {"best conducting": {"300 K": [0.0092, 0.092, 0.91, 8.0], "600 K": [0.0049, 0.049, 0.48, 4.3], "900 K": [0.003, 0.03, 0.29, 2.8]}, "second": {"300 K": [0.0071, 0.071, 0.7, 5.9], "600 K": [0.0036, 0.036, 0.36, 3.2], "900 K": [0.0025, 0.025, 0.25, 2.4]}, "third": {"300 K": [0.0047, 0.047, 0.47, 4.5], "600 K": [0.0034, 0.034, 0.34, 3.2], "900 K": [0.0022, 0.022, 0.22, 2.1]}}, "fermi_level_below_the_valence_band_top_eV": {"300 K": [-0.15, -0.09, -0.03, 0.04], "600 K": [-0.38, -0.26, -0.14, -0.02], "900 K": [-0.64, -0.46, -0.28, -0.1]}, "conductivity_mass_in_electron_masses": {"300 K": [4.0, 4.0, 4.1, 4.6], "600 K": [7.1, 7.1, 7.2, 7.9], "900 K": [11, 11, 11, 12]}, "seebeck_mass_in_electron_masses": {"300 K": [5.9, 5.9, 5.9, 5.7], "600 K": [6.4, 6.4, 6.4, 6.4], "900 K": [6.8, 6.8, 6.8, 6.9]}, "highest_power_factor_over_relaxation_time_1e10_W_per_m_K2_s": {"300 K": 13, "600 K": 19, "900 K": 20}, "doping_at_that_power_factor_per_cm3": {"300 K": 7e+20, "600 K": 1e+21, "900 K": 1e+21}, "seebeck_coefficient_at_that_power_factor_microvolt_per_K": {"300 K": 169, "600 K": 234, "900 K": 292}, "gap_of_these_bands_eV": 1.93}, "structure": {"cell": {"a": 5.487, "b": 5.65, "c": 9.539, "beta": 124.71}, "sites": [["Ca", "4e", 0.2663, 0.0554, 0.7512], ["Bi", "2a", 0, 0, 0], ["Ga", "2d", 0.5, 0, 0.5], ["O", "4e", 0.1553, 0.0369, 0.2575], ["O", "4e", 0.2585, 0.6955, 0.0529], ["O", "4e", 0.3626, 0.2083, 0.0536]], "relaxed_in": "r²SCAN", "starting_structure": "a calculated one from the Alexandria database"}, "ground_state": {"method": "r²SCAN", "program": "dft", "energy_above_hull_meV_per_atom": 8, "magnetic_order": "none"}, "notes_on_the_results": {"notes": ["The bands have a gap of 1.93 eV, against a gap of 1.91 eV without spin–orbit coupling.", "Within 0.3 eV of their top, the valence bands have maxima at the zone-boundary point k = (0.5, 0.5, −0.5) (one valley, shared by 2 bands), at Γ (one valley, 0.12 eV lower), at the zone-boundary point k = (0.5, 0.5, 0) (one valley, shared by 2 bands, 0.17 eV lower), at the zone-boundary point k = (0.5, 0.5, −0.5) (one valley, shared by 2 bands, 0.18 eV lower) and further off at other points. Here k is in the reciprocal axes of the conventional cell. Valleys with a barrier of under 15 meV between them count as one.", "The highest power factor is sought among the dopings of 10¹⁷ to 10²¹ per cm³ that give the coefficient the carriers' own sign, and leave the Fermi level within 0.5 eV of the gap. At 600 and 900 K it is still rising at one of those limits."]}, "run_times": {"this_property": ["r²SCAN+SOC single point with band energies, 3 runs (20 atoms, 36 k-points): from 36 s (bands at 48 k-points) to 1.9 min (bands at 155 k-points) on 16 vCPUs (Intel Xeon), summing to 3.2 min.", "BoltzTraP2, band interpolation and Boltzmann transport (20 atoms, 20 bands, 198 irreducible k-points): 6 s on 4 vCPUs (AMD EPYC).", "BoltzTraP2, band interpolation and search for valleys (20 atoms, 20 bands, 198 irreducible k-points): 3 s on 4 vCPUs (AMD EPYC).", "Together these used 53 vCPU-minutes."]}}